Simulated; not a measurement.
{"formula": "NbWMo", "space_group": "Fmm2", "property": "orbital make-up of the electronic states", "method": {"name": "r²SCAN, with Löwdin's projections of the states", "program": "our DFT code", "known_error": "In our tests on 61 crystals, our DFT code and VASP agreed within 0.05 eV on a centre and 1 point on a share nine times in ten, but another choice of orbitals often changes a share by 10 to 60% of itself, and typically moves a centre by 0.1 eV, or by 0.3 for an early metal's d and 0.7 for a metal's p."}, "notes": ["Our DFT code projects the states on free atoms' orbitals, made orthogonal by Löwdin's method, and our own script averages over energy, so counts and shares are approximate.", "A shell's centre is the mean energy of the middle 80% of its filled states, over all its element's atoms, and its marks are the means around their 10% and 90% points. Its count includes its share of the bonds, so a formally empty shell has one too.", "Energies are from the Fermi level, and states are counted down to −17 eV. A shell may have gaps between its marks, so its centre is a mean and needn't be a level. Weight in a distant band can pull a mark far out, and the centre too.", "Densities of states are of both spins, and are converged to about 5%, except beside narrow peaks and in dips. Those at the Fermi level are averaged over about 0.1 eV, so beside a steep edge they take in its tail.", "The rest of the states lies in shells that aren't named, such as most elements' outer s, or in no orbital, as between the atoms. Most metals' empty p shells aren't projected on, so their neighbours' counts and shares take in part of that weight.", "These states are calculated without spin–orbit coupling, which would split W 5d."], "caution": "The crystal's structure or ground state is in some doubt; see the notes after the results.", "structure": {"cell": {"a": 3.196, "b": 4.539, "c": 13.573}, "sites": [["Nb", "4a", 0, 0, 0], ["W", "4a", 0, 0, 0.3298], ["Mo", "4a", 0, 0, 0.6693]], "relaxed_in": "r²SCAN", "starting_structure": "a calculated one from the Materials Project"}, "values": {"filled_shells": {"Nb 4d": {"electrons_per_atom": 4.2, "centre_eV": -2.1, "lower_mark_eV": -4.1, "upper_mark_eV": -0.6}, "W 5d": {"electrons_per_atom": 4.9, "centre_eV": -2.62, "lower_mark_eV": -4.5, "upper_mark_eV": -0.8}, "Mo 4d": {"electrons_per_atom": 5.2, "centre_eV": -2.51, "lower_mark_eV": -4.4, "upper_mark_eV": -0.8}}, "states_at_the_fermi_level_per_eV_per_atom": 0.48, "mean_states_per_eV_per_atom_in_ranges_from_the_fermi_level": {"−1.5 to 0 eV": 1.05, "−0.3 to 0 eV": 0.5, "0 to 0.3 eV": 0.45, "0 to 1.5 eV": 0.58}, "shares_at_the_fermi_level_percent": {"Nb 4d": 28, "Mo 4d": 28, "W 5d": 24, "the rest": 20}, "states_at_the_fermi_level_per_eV_per_atom_of_its_element": {"Nb 4d": 0.41, "W 5d": 0.35, "Mo 4d": 0.4}}, "ground_state": {"method": "r²SCAN", "program": "our DFT code", "energy_above_hull_meV_per_atom": 48, "magnetic_order": "none"}, "notes_on_the_results": {"notes": ["Within 1.5 eV of the Fermi level the density of states, per eV and atom and averaged over about 0.1 eV, is highest (1.51) at −1.25 eV. Within 1.5 eV of the Fermi level it is lowest (0.43) at +0.45 eV.", "The remaining notes are on the crystal's structure and ground state.", "Another structure of this formula, one from Alexandria in space group I4mm, lies 33 meV per atom below the crystal."]}, "run_times": {"this_property": ["Our DFT code, r²SCAN single point with density of states (3 atoms, 14×14×14 k-mesh, 25×25×25 k-mesh for the density of states): 27 s on 16 vCPUs (AMD EPYC)."]}}